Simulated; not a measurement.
{"formula": "CsCaScF6", "space_group": "Imma", "property": "orbital make-up of the electronic states", "method": {"name": "r²SCAN, with Löwdin's projections of the states", "program": "our DFT code", "known_error": "In our tests on 61 crystals, our DFT code and VASP agreed within 0.05 eV on a centre and 1 point on a share nine times in ten, but another choice of orbitals often changes a share by 10 to 60% of itself, and typically moves a centre by 0.1 eV, or by 0.3 for an early metal's d and 0.7 for a metal's p."}, "notes": ["Our DFT code projects the states on free atoms' orbitals, made orthogonal by Löwdin's method, and our own script averages over energy, so counts and shares are approximate.", "A shell's centre is the mean energy of the middle 80% of its filled states, over all its element's atoms, and its marks are the means around their 10% and 90% points. Its count includes its share of the bonds, so a formally empty shell has one too.", "What a shell has below the lowest energy that is counted, as in the 2s bands of N, O and F, is left out, so its count can be short.", "Energies are from the valence-band top, and states are counted down to −12 eV, or −17 for Cs 5p. A shell may have gaps between its marks, so its centre is a mean and needn't be a level. Weight in a distant band can pull a mark far out, and the centre too.", "The shares of the highest filled and the lowest empty state are means over any states that are degenerate with them. Those within 0.3 eV can differ, since a flatter band nearby can outweigh that state.", "The rest of the states lies in shells that aren't named, such as most elements' outer s, or in no orbital, as between the atoms. At the lowest empty state it is so large that the named shells are a poor description. Most metals' empty p shells aren't projected on, so their neighbours' counts and shares take in part of that weight.", "The empty d shell of Ca is projected on for the shares, and not for the counts.", "The empty d shell of Cs isn't projected on, so the other atoms' shares take in part of that weight.", "The d shells of Ca and Sc are wide enough to take in part of the neighbours' states, so their weight in the filled states can be too high.", "These states are calculated without spin–orbit coupling, which would split Cs 5p.", "The remaining notes are on the crystal's structure and ground state.", "The gap of a halide in r²SCAN is typically 25 to 35% too narrow, by our tests."], "values": {"filled_shells": {"Cs 5p": {"electrons_per_atom": 6.0, "centre_eV": -4.85, "lower_mark_eV": -5.0, "upper_mark_eV": -4.8}, "Sc 3d": {"electrons_per_atom": 1.0, "centre_eV": -2.24, "lower_mark_eV": -3.1, "upper_mark_eV": -1.5}, "F 2p": {"electrons_per_atom": 5.7, "centre_eV": -1.28, "lower_mark_eV": -2.5, "upper_mark_eV": -0.2}}, "shares_within_0.3_eV_of_the_valence_band_top_percent": {"F 2p": 97, "Ca 3d": 1, "the rest": 2}, "shares_within_0.3_eV_of_the_conduction_band_bottom_percent": {"Sc 3d": 89, "F 2p": 6, "the rest": 5}, "shares_of_the_highest_filled_state_percent": {"F 2p": 98, "the rest": 2}, "shares_of_the_lowest_empty_state_percent": {"Sc 3d": 12, "F 2p": 2, "Ca 3d": 2, "the rest": 84}}, "structure": {"cell": {"a": 7.881, "b": 7.888, "c": 11.052}, "sites": [["Cs", "4e", 0, 0.25, 0.6315], ["Ca", "4a", 0, 0, 0], ["Sc", "4c", 0.25, 0.25, 0.25], ["F", "4e", 0, 0.25, 0.2924], ["F", "4e", 0, 0.25, 0.9085], ["F", "16j", 0.2147, 0.0695, 0.1256]], "relaxed_in": "r²SCAN", "starting_structure": "a calculated one from the Alexandria database"}, "ground_state": {"method": "r²SCAN", "program": "our DFT code", "energy_above_hull_meV_per_atom": 36, "magnetic_order": "none"}, "notes_on_the_results": {"notes": ["The highest energy at which Cs 5p holds most of the states is −4.73 eV, and the next band begins 1.05 eV above that."]}, "run_times": {"this_property": ["Our DFT code, r²SCAN single point with density of states, 2 runs (18 atoms, 5×5×5 k-mesh, 10×10×10 k-mesh for the density of states): 19 to 54 s each on 16 vCPUs.", "Of these, the runs added for the analysis of the shells (methods run: r²SCAN) used 5.1 vCPU-minutes.", "Of these, the runs added for the analysis of the band edges (methods run: r²SCAN) used 14 vCPU-minutes.", "A calculation may also rest on runs that weren't added for it."]}}